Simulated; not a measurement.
{"formula": "Mg5RhPd6", "space_group": "Immm", "property": "Bader charges", "method": {"name": "r²SCAN, with Bader's analysis of the density", "program": "our DFT code", "known_error": "In our tests on over 100 crystals, our DFT code's and VASP's mean charges of an element differed by 0.01 e in the median, and by about 0.3 e at most, in perchlorates, where our DFT code's match a calculation with all the electrons."}, "notes": ["Sites are numbered by element in the order of the structure's list, and are given only where an element's atoms differ by 0.05 e or more.", "A Bader charge is not an oxidation state: in a salt it's usually smaller, and in an alloy it also counts how the atoms share the space.", "Our own script averages the atoms' charges, and gives any maximum of the density on a bond between two like atoms of a non-metal or metalloid to those atoms.", "Electrons between the atoms, as in an electride, count as an atom's unless the density has a maximum there."], "structure": {"cell": {"a": 4.226, "b": 6.987, "c": 12.502}, "sites": [["Mg", "2a", 0, 0, 0], ["Mg", "4i", 0, 0, 0.3514], ["Mg", "4j", 0.5, 0, 0.1731], ["Rh", "2d", 0.5, 0, 0.5], ["Pd", "4h", 0, 0.2696, 0.5], ["Pd", "8l", 0, 0.24, 0.1676]], "relaxed_in": "r²SCAN", "starting_structure": "a calculated one from the Alexandria database"}, "values": {"mean_charges_e": {"Mg": 1.59, "Rh": -0.59, "Pd": -1.22}, "charges_of_unlike_sites_e": {"Pd1": -1.16, "Pd2": -1.26}, "mean_basin_volumes_Å3": {"Mg": 5.4, "Rh": 19.1, "Pd": 23.1}}, "ground_state": {"method": "r²SCAN", "program": "our DFT code", "energy_above_hull_meV_per_atom": 51, "magnetic_order": "none"}, "run_times": {"this_property": ["Our DFT code, r²SCAN single point with Bader charges (12 atoms, 480 k-points): 52 s on 4 vCPUs (Intel Xeon)."]}}